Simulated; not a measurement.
{"formula": "NiV2O4(SeO3)2", "space_group": "P-1", "property": "relaxed structure and formation energy", "method": {"name": "r²SCAN+U (U = 2.4 eV on Ni and 1 eV on V)", "program": "dft", "known_error": "On oxides and halides with a U in our tests, it missed measured formation enthalpies by 0.03 eV per atom and volumes by 1% on average. Its competing phases and elements may have used one too. Put on one zero, their energies agreed within 0.13 meV per atom in nine of ten, but about one magnetic run in fifty ended in another state."}, "notes": ["The hull is built from a list of measured and predicted phases of these elements, in the same method. Most of those were relaxed by a learned potential and then loosely by DFT, which in a few left the potential's cell as it was.", "The energies of the metals with a U, and of O₂, F₂ and Cl₂, each have a shift that is fitted to measured formation enthalpies.", "A label such as O1 counts that element's sites, in the structure's order.", "The formation energy is relative to Ni's fitted energy, V's fitted energy, trigonal Se and O₂'s fitted energy.", "Our list of phases has no other structure of this formula, so none was compared.", "Its gap is called direct or indirect in the zone of the magnetic cell, which is twice as large as the crystal's primitive cell and folds its bands.", "In our tests on oxides of divalent Mn or Ni, the gap in r²SCAN with a U was mostly too narrow, by up to 1.8 eV.", "r²SCAN+U can choose the wrong magnetic order, or give one to a crystal that really has none."], "values": {"formation_energy_eV_per_atom": -1.603, "energy_above_hull_meV_per_atom": 0, "band_gap_eV": 2.3, "gap_is_direct": false, "least_direct_gap_eV": 2.46, "density_g_per_cm3": 4.43, "volume_Å3_per_atom": 11.96, "magnetic_order": "antiferromagnetic", "kind_of_order_is_decided_in_this_method": true, "net_moment_μB_per_formula_unit": 0.0, "dimensions_of_bonding": 3, "is_polar": false, "nearest_neighbours_Å": {"V–O": 1.63, "Se–O": 1.66, "Ni–O": 2.05}, "neighbours": {"Ni": "6 O (2 at 2.05, 2 at 2.06 and 2 at 2.07 Å) [NiO₆ octahedron, angles 85 to 95°]", "V": "6 O at 1.63 to 2.27 Å [VO₆ octahedron, uneven bonds, angles 73 to 105°]", "Se": "3 O (1 at 1.66, 1 at 1.73 and 1 at 1.78 Å) [SeO₃ trigonal pyramid]", "O1": "1 Se at 1.78 Å and 2 V at 2.03 and 2.08 Å", "O2": "1 V at 1.63 Å and 1 Ni at 2.06 Å (V–O–Ni 136°)", "O3": "1 Se at 1.66 Å and 1 Ni at 2.07 Å (Se–O–Ni 121°)", "O4": "1 Se at 1.73 Å and 1 V at 1.85 Å (Se–O–V 137°)", "O5": "2 V at 1.70 and 2.27 Å and 1 Ni at 2.05 Å"}, "shortest_distances_of_other_pairs_Å": {"V–V": 3.09, "Ni–V": 3.38}, "lowest_mixture_of_other_formulas": [{"formula": "NiSe2O5", "space_group": "Pbcn", "share_of_atoms": 0.533, "formation_energy_eV_per_atom": -0.997, "structure_is_from": "Alexandria"}, {"formula": "V2O5", "space_group": "P4/n", "share_of_atoms": 0.467, "formation_energy_eV_per_atom": -2.296, "structure_is_from": "our own calculations"}], "energy_above_that_mixture_meV_per_atom": 0}, "structure": {"cell": {"a": 4.874, "b": 6.298, "c": 6.561, "alpha": 80.39, "beta": 68.73, "gamma": 73.39}, "sites": [["Ni", "1a", 0, 0, 0], ["V", "2i", 0.2878, 0.1129, 0.3653], ["Se", "2i", 0.4057, 0.6208, 0.2468], ["O", "2i", 0.169, 0.8191, 0.4408], ["O", "2i", 0.2208, 0.1429, 0.135], ["O", "2i", 0.2177, 0.6774, 0.0697], ["O", "2i", 0.2942, 0.3933, 0.4084], ["O", "2i", 0.3357, 0.0163, 0.702]], "relaxed_in": "r²SCAN+U (U = 2.4 eV on Ni and 1 eV on V)", "before_relaxation": {"source": "a calculated one from the Open Quantum Materials Database", "space_group": "P-1", "cell": {"a": 4.8, "b": 6.262, "c": 6.405, "alpha": 81.5, "beta": 68.45, "gamma": 72.82}, "sites": [["Ni", "1a", 0, 0, 0], ["V", "2i", 0.2823, 0.1157, 0.3741], ["Se", "2i", 0.4384, 0.6116, 0.2323], ["O", "2i", 0.1767, 0.8187, 0.4342], ["O", "2i", 0.2197, 0.1522, 0.1303], ["O", "2i", 0.232, 0.6679, 0.0546], ["O", "2i", 0.306, 0.3959, 0.414], ["O", "2i", 0.3238, 0.0263, 0.7016]]}}, "notes_on_the_results": {"notes": ["DFT reaches this structure both by itself and after a learned potential has taken the relaxation's first steps. No distortion of lower symmetry was looked for, except any that an order of spins or orbitals brings, so the crystal may be unstable against one.", "Through its 6 O, Ni shares corners with 6 V and 2 Se. Through its 6 O, V shares edges with 2 V, and corners with 3 Ni and 3 Se. Through its 3 O, Se shares corners with 1 Ni and 3 V.", "The V₂O₅ in the mixture lies 11 meV per atom below a measured form, which is in space group Pmmn (COD 2020756).", "Occupations of the d shells' natural orbitals, out of 1 for each spin, with U = 2.4 eV on Ni and 1 eV on V: Ni, majority 1.00 × 2, 0.99 × 2, 0.98 and minority 1.00, 0.99 × 2, 0.14, 0.12; V, majority 0.38, 0.35, 0.31, 0.30, 0.28 and minority 0.38, 0.34, 0.30, 0.28, 0.26."]}, "run_times": {"relaxation_and_ground_state": ["The learned potential PET-OMat, first guess at the structure, which DFT may not use (15 atoms): 11 s on 4 vCPUs (AMD EPYC).", "r²SCAN+U single point, 19 runs (spin-polarised): from 8 s (15 atoms, 60 k-points) to 31 s (30 atoms, 120 k-points) on 16 vCPUs (AMD EPYC), summing to 4.3 min.", "r²SCAN+U single point (15 atoms, 60 k-points, light settings): 12 s on 4 vCPUs (AMD EPYC).", "r²SCAN+U relaxation, 2 runs (15 atoms, spin-polarised, 8 steps): 12 s (36 k-points) and 20 s (60 k-points) on 16 vCPUs (AMD EPYC).", "r²SCAN+U single point with band energies, 3 runs (30 atoms, 120 k-points, spin-polarised): from 29 s (bands at 15 k-points) to 65 s (bands at 131 k-points) on 16 vCPUs (AMD EPYC), summing to 2.4 min.", "Together these used 1.9 vCPU-hours."]}}